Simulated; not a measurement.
{"formula": "Sc2Mg2Hf3", "space_group": "Cmmm", "property": "electric field gradients and quadrupole couplings", "method": {"name": "r²SCAN", "program": "dft", "known_error": "In our tests on 74 crystals, 83 quadrupole couplings of various elements lay typically 10% from the measured ones, and within 25% four times in five, though small ones can be far off."}, "notes": ["The gradients are for atoms at rest. Vzz is the tensor's principal value of largest size. A coupling is the size of eQVzz/h, for the isotope's tabulated quadrupole moment Q (Stone, IAEA, INDC(NDS)-0833, 2021). A site's number counts its element's sites in the structure's order.", "Spin–orbit coupling is left out, which can move the gradients at and beside Hf. In our tests it moved some heavy elements' by next to nothing, and Bi's in Bi₂Se₃ by over half."], "caution": "Some of these results are doubtful; see the notes after them.", "structure": {"cell": {"a": 3.12, "b": 34.171, "c": 3.094}, "sites": [["Sc", "4i", 0, 0.1359, 0], ["Mg", "4j", 0, 0.2908, 0.5], ["Hf", "2a", 0, 0, 0], ["Hf", "4j", 0, 0.4341, 0.5]], "relaxed_in": "r²SCAN", "starting_structure": "a calculated one from the Alexandria database"}, "values": {"sites": {"Sc": {"Vzz_1e21_V_per_m2": -1.91, "asymmetry": 0.42, "Vzz_axis": "along b", "isotope": "45Sc", "quadrupole_coupling_size_MHz": 10.1, "highest_NQR_line_MHz": 2.13}, "Mg": {"Vzz_1e21_V_per_m2": -0.91, "asymmetry": 0.95, "isotope": "25Mg", "quadrupole_coupling_size_MHz": 4.37, "highest_NQR_line_MHz": 1.17}, "Hf1": {"Vzz_1e21_V_per_m2": -8.76, "asymmetry": 0.32, "isotope": "177Hf", "quadrupole_coupling_size_MHz": 714, "highest_NQR_line_MHz": 151}, "Hf2": {"Vzz_1e21_V_per_m2": -7.33, "asymmetry": 0.42, "isotope": "177Hf", "quadrupole_coupling_size_MHz": 598, "highest_NQR_line_MHz": 126}}}, "ground_state": {"method": "r²SCAN", "program": "dft", "energy_above_hull_meV_per_atom": 84, "magnetic_order": "none", "kind_of_order_is_decided_in_this_method": false}, "notes_on_the_results": {"notes": ["At Mg, Hf1 and Hf2, a coarser mesh of k-points may change the gradient by up to a quarter, or by 0.04 × 10²¹ V/m² where it is small.", "Where the asymmetry is near 1, Vzz's sign and axis say little."]}, "run_times": {"this_property": ["r²SCAN single point with electric field gradients, 2 runs (7 atoms): 16 s (1,120 k-points) and 32 s (2,464 k-points) on 16 vCPUs (Intel Xeon)."]}}